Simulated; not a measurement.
{"formula": "Rh3ZnAl2", "space_group": "P4/mmm", "property": "relaxed structure and formation energy", "method": {"name": "r²SCAN", "program": "dft", "known_error": "On alloys and other crystals with few anions or none in our tests, it missed measured formation enthalpies by 0.05 eV per atom and volumes by 1.5% on average. Its competing phases and elements may have used one too. Put on one zero, their energies agreed within 0.13 meV per atom in nine of ten, but about one magnetic run in fifty ended in another state."}, "notes": ["A learned potential took the relaxation's first steps, and DFT finished it. No distortion of lower symmetry was looked for, except any that an order of spins or orbitals brings, so the crystal may be unstable against one.", "The hull is built from a list of measured and predicted phases of these elements, in the same method. Most of those were relaxed by a learned potential and then loosely by DFT, which in a few left the potential's cell as it was.", "In our tests the cohesive energies of 22 transition metals missed by 0.4 eV per atom on average, and a compound carries its elements' errors in proportion.", "The states at the Fermi level are averaged over about 0.1 eV.", "A label such as Rh1 counts that element's sites, in the structure's order.", "The formation energy is relative to fcc Rh, hcp Zn and fcc Al.", "Our list of phases has no other structure of this formula, so none was compared."], "values": {"formation_energy_eV_per_atom": -0.984, "energy_above_hull_meV_per_atom": 0, "cohesive_energy_eV_per_atom": 5.15, "band_gap_eV": 0.0, "states_at_fermi_level_per_eV_per_atom": 0.21, "unenhanced_sommerfeld_coefficient_mJ_per_K2_per_mol_of_atoms": 0.49, "density_g_per_cm3": 8.97, "volume_Å3_per_atom": 13.2, "magnetic_order": "none", "dimensions_of_bonding": 3, "is_polar": false, "nearest_neighbours_Å": {"Rh–Al": 2.54, "Rh–Zn": 2.6}, "neighbours": {"Rh1": "8 Al at 2.59 Å and 6 Rh (2 at 2.94 and 4 at 2.97 Å)", "Rh2": "4 Al at 2.54 Å, 4 Zn at 2.60 Å and 6 Rh (1 at 2.94, 4 at 2.97 and 1 at 3.07 Å)", "Zn": "8 Rh at 2.60 Å, 2 Al at 2.96 Å and 4 Zn at 2.97 Å", "Al": "8 Rh (4 at 2.54 and 4 at 2.59 Å), 1 Zn at 2.96 Å and 5 Al (4 at 2.97 and 1 at 3.04 Å)"}, "lowest_mixture_of_other_formulas": [{"formula": "Rh4ZnAl3", "space_group": "I4/mmm", "share_of_atoms": 0.667, "formation_energy_eV_per_atom": -1.037, "structure_is_by_analogy": true}, {"formula": "Rh2ZnAl", "space_group": "P4/mmm", "share_of_atoms": 0.333, "formation_energy_eV_per_atom": -0.865, "structure_is_from": "OQMD"}], "energy_above_that_mixture_meV_per_atom": -4}, "structure": {"cell": {"a": 2.975, "c": 8.951}, "sites": [["Rh", "1a", 0, 0, 0], ["Rh", "2g", 0, 0, 0.3285], ["Zn", "1d", 0.5, 0.5, 0.5], ["Al", "2h", 0.5, 0.5, 0.1696]], "relaxed_in": "r²SCAN", "before_relaxation": {"source": "a calculated one from the Open Quantum Materials Database", "space_group": "P4/mmm", "cell": {"a": 3.003, "c": 9.059}, "sites": [["Rh", "1a", 0, 0, 0], ["Rh", "2g", 0, 0, 0.3271], ["Zn", "1d", 0.5, 0.5, 0.5], ["Al", "2h", 0.5, 0.5, 0.1693]]}}, "notes_on_the_results": {"notes": ["The relaxed crystal is itself among the listed phases, one from OQMD.", "No lower state came from starting with parallel spins."]}, "run_times": {"relaxation_and_ground_state": ["The learned potential PET-MAD, first guess at the structure, which DFT may not use (6 atoms): 10 s on 4 vCPUs (AMD EPYC).", "r²SCAN single point, 5 runs (6 atoms): from 6 s (392 k-points, light settings) to 11 s (1,152 k-points) on 4 vCPUs (AMD EPYC), summing to 42 s.", "r²SCAN relaxation (6 atoms, 486 k-points, 6 steps): 11 s on 4 vCPUs (AMD EPYC).", "r²SCAN single point with band energies (6 atoms, 588 k-points, bands at 247 k-points): 12 s on 4 vCPUs (AMD EPYC).", "Together these used 5.0 vCPU-minutes."]}}